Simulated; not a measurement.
{"property": "adsorption energy", "adsorbate": "hexyne", "adsorbate_name": "3-hexyne", "adsorbate_formula": "C6H10", "surface": "amorphous SiO₂ with 4.1 OH per nm²", "series": ["Adsorption of hexyne on hydroxylated amorphous oxides, changing the oxide", "Adsorption of hexyne on the metals, nitrides and oxides that meet in selective deposition, changing the surface", "Adsorption of hexyne on amorphous SiO₂, changing how the surface is ended"], "definition": "The energy of the slab with one adsorbate, less those of the relaxed clean slab and the free adsorbate, so that a negative one means binding. It has no zero-point, thermal or spin–orbit term.", "method": "Plane-wave PAW DFT, with a dipole correction and Gaussian smearing of 0.01 eV, extrapolated to none. r²SCAN+rVV10 relaxed the slabs at a cutoff of 570 eV with the Γ point. rev-vdW-DF2, RPBE-D3, HSE06-D3 and ωB97M-V are self-consistent single points on those structures, at 510 eV (570 for ωB97M-V). D3 is the dftd3 library's, with zero damping for RPBE and Becke–Johnson damping for HSE06. The free adsorbate is in a box, at Γ, relaxed from a conformer that the learned potential OrbMol chose. The DFT code's cutoffs are the middle of a smooth edge, and its single points have its search for lower electronic states. The slab's runs have no spin, and that with the adsorbate was tested for a magnetic state.", "slab": "The slab was cut from a glass that the learned potential PET-MAD-S 1.6 quenched from the melt, and that r²SCAN+rVV10 relaxed to zero stress. Its lower part is held, and the cut bonds there are capped with H or OH. That potential chose which silanols to condense, and annealed the top, and r²SCAN+rVV10 then chose among several forms. Its cell has 60 O, 29 Si and 12 H, and one adsorbate on one side, which is 0.69 per nm².", "search": "The learned potential PET-MAD with D3 and another learned potential proposed poses from 240 starts and 48 further moves. DFT took a few steps in 10 trials, and went on to relax 5. The search was for the whole molecule, and didn't look for its reactions, whose products may lie much lower. Starts were put in contact, so a barrier may lie between the gas and a structure here.", "known_errors": "Against 14 measured energies of small molecules on hydroxylated silica, r²SCAN+rVV10 failed our check. It missed them by 0.51 eV on average (95% of their mean), mostly binding too strongly, and changes between like cases by 0.30 eV (326%). The other methods' errors in the energies were 83% in rev-vdW-DF2, 78% in RPBE-D3, 101% in HSE06-D3 and 93% in ωB97M-V. All but one of those cases set a powder against the best site of a small patch of glass, which has deep hollows and strained Si. They leave out additions across a Si–O bond, by a rule made after the first results. On quartz, the one crystal, r²SCAN+rVV10's error was 5%. In 76 adsorptions of molecules on silicon and, less often, its oxide and nitride, mostly weak ones, the mean differences from our values corrected to CCSD(T) were 8% (0.05 eV) for r²SCAN+rVV10, 10% for rev-vdW-DF2, 12% for ωB97M-V, 15% for RPBE-D3 and 17% for HSE06-D3. In 70 random cases, two searches that were at least as thorough as this one differed by over 0.05 eV in five (by up to 1.2 eV, or about 50%), and in a sixth only one of them found a minimum with the molecule whole. So a lower structure is missed in a few per cent or more. In 25 cases, 1.3 to 2 times the area moved the energy by 0.02 eV on average (1%), and 0.19 at most. In 27 cases on nine crystalline faces, a slab half as thick again moved it by 0.01 eV on average (1%) and 0.08 at most, but on rutile TiO₂(110) the thickness moved it by up to 0.3 eV (12%). ", "notes": ["This is one patch of 1.5 nm² of one glass, whose sites differ from each other and from other patches'. It has strained small rings, and hollows about 5 Å deep.", "The energies here count from a higher, metastable form."], "adsorption_energy_eV": {"r²SCAN+rVV10": -0.88, "rev-vdW-DF2": -0.84, "RPBE-D3": -0.9, "HSE06-D3": -0.94, "ωB97M-V": -0.86}, "agreement": "The 5 functionals agree on the sign. They span 0.10 eV, or 11% of r²SCAN+rVV10's value.", "log10_of_the_desorption_rate_per_s": {"about": "Only an estimate, which takes the binding energy for the barrier. Its prefactor of 1e16 per second is assumed, and could be off by two or three powers of ten. Each 0.1 eV of error in the energy is about another, and r²SCAN+rVV10 mostly binds too strongly, so the true rate is probably higher, and may lie outside the range. A reaction may come first.", "150 °C": {"r²SCAN+rVV10": 6, "range_over_the_functionals": [5, 6]}, "300 °C": {"r²SCAN+rVV10": 8, "range_over_the_functionals": [8, 9]}}, "in_r²SCAN+rVV10": {"geometry": {"about": "A bond here is a distance within 0.4 Å of the sum of two covalent radii, or 0.3 Å with H.", "binding": "No atom of it is within bonding distance of the surface, and it has no ordinary hydrogen bond.", "pair_that_comes_nearest_to_a_bond_ang": {"adsorbate C to surface H": 2.14}, "height_of_its_lowest_C_over_the_outermost_O_ang": -0.68, "largest_move_in_the_slab_but_for_H_ang": {"O": 0.25}, "shortest_distance_to_its_periodic_images_ang": 5.91}, "parts_of_the_energy_eV": {"straining_the_slab": 0.12, "straining_the_adsorbate": 0.01, "between_its_periodic_images_without_the_slab": 0.0, "joining_the_two_in_those_shapes": -1.01}, "rVV10's_term_within_the_whole_eV": -0.33, "bader_charges_e": {"net_on_the_adsorbate's_atoms": 0.08}, "dipole_of_the_free_adsorbate_debye": 0.13, "shift_of_the_vacuum_level_on_adsorption_eV": -0.22, "other_relaxed_structures": [{"binding": "No atom of it is within bonding distance of the surface, and it has no ordinary hydrogen bond.", "energy_from_the_same_zero_eV": -0.85}, {"binding": "It has become C6H11O (with OH from the slab, bonded to the surface's Si). Within the slab 1 Si–O bond opened.", "energy_from_the_same_zero_eV": -0.66}], "structure": {"about": "In Å, from the slab's nearest atom, with z along the outward normal.", "cell_ang": [[12.048, 0.0, 0.0], [-0.184, 12.041, 0.0], [0.0, 0.0, 35.0]], "adsorbate": ["C -1.66 -1.99 2.32", "C -0.35 -1.21 2.49", "C 0.60 -1.48 1.42", "C 1.39 -1.73 0.54", "C 2.36 -2.07 -0.50", "C 3.54 -1.10 -0.58", "H -2.15 -1.76 1.38", "H -2.35 -1.74 3.13", "H -1.48 -3.07 2.35", "H 0.11 -1.46 3.45", "H -0.56 -0.14 2.51", "H 2.72 -3.08 -0.31", "H 1.84 -2.11 -1.46", "H 3.20 -0.08 -0.76", "H 4.20 -1.39 -1.39", "H 4.11 -1.11 0.35"], "nearest_atoms_of_the_slab": ["H 0.00 0.00 0.00", "H -0.23 -3.19 0.11", "O 2.18 -2.81 -3.86", "H -2.55 0.23 -0.16", "H -4.30 -0.99 -0.02", "O -4.54 -1.93 0.10", "O 1.93 -0.16 -3.43", "O -0.73 0.60 -0.23", "O -0.50 -4.01 -0.33", "Si 1.53 -1.41 -4.42", "O -3.46 0.40 -0.44", "O 2.20 2.45 -2.36", "O -1.07 -2.89 -2.67", "O 3.18 -5.13 -2.80", "O -3.03 -3.73 -1.23", "O 7.37 -1.96 -2.55", "Si 2.24 -4.45 -3.93", "Si 1.41 1.40 -3.33", "O 6.49 -3.99 -1.12", "Si -4.41 -2.85 -1.19", "O -0.09 -1.44 -4.54", "Si -1.48 -4.03 -1.59", "O 0.75 -4.99 -3.70", "O 4.99 -6.07 -1.14"]}}, "orbital_levels_from_the_vacuum_eV": {"about": "A thin slab's edges differ from a thick crystal's, and may be those of either face. An empty level within 1.2 eV of the vacuum is left out.", "r²SCAN+rVV10": {"clean_slab_over_the_whole_zone": {"highest_filled": -8.15, "lowest_empty": -1.94}, "free_adsorbate": {"highest_filled": -6.05}, "with_the_adsorbate_on_the_mesh": {"highest_filled": -7.08, "lowest_empty": -1.71, "shares_of_those_on_the_adsorbate": [0.91, 0.07]}}, "HSE06": {"clean_slab_over_the_whole_zone": {"highest_filled": -9.09, "lowest_empty": -1.75}, "free_adsorbate": {"highest_filled": -6.67}, "with_the_adsorbate_on_the_mesh": {"highest_filled": -7.69, "lowest_empty": -1.48, "shares_of_those_on_the_adsorbate": [0.92, 0.07]}}}, "runs_below": "They are those on the slab with its adsorbate, and any that ran out of memory. The references' had like inputs, and are left out with their warnings. The first steps were stopped after six on purpose, which the DFT code can call a failure.", "run_times": ["run in the DFT code that needed more memory, 4 runs: 30 to 91 s each on 8 vCPUs (AMD EPYC).", "relaxations with a learned potential, and not DFT (117 atoms): 38 s on one shared H100.", "search for poses with the learned potential PET-MAD-S 1.6.0 and D3 (117 atoms): 1,785 s on 16 vCPUs (AMD EPYC).", "r²SCAN+rVV10 first steps from several poses in the DFT code, 3 runs (117 atoms): 262 to 377 s each on 8 vCPUs (AMD EPYC).", "r²SCAN+rVV10 relaxation, 5 runs (117 atoms): 45 to 364 s each on 8 vCPUs (AMD EPYC).", "r²SCAN+rVV10 single point, 3 runs (117 atoms): 80 to 106 s each on 16 vCPUs (AMD EPYC).", "rev-vdW-DF2 and RPBE single points (117 atoms): 59 s on 8 vCPUs (AMD EPYC).", "HSE06 single point (117 atoms): 17 s on one H100.", "ωB97M-V single point (117 atoms): 24 s on one H200."]}